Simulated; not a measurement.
{"formula": "ZrOSe", "space_group": "P2_13", "property": "Pockels effect", "method": {"name": "r²SCAN perturbation theory for χ⁽²⁾, the Raman tensors, the Born charges and the vibrations at Γ, in a clamped cell at 0 K and at low optical frequency", "program": "The DFT code, with our own scripts for combining those by Veithen, Gonze and Ghosez's formula", "known_error": "In our tests on ten bulk crystals with gaps over 1.5 eV in r²SCAN, a main entry was typically 16% from the measured one and 0.6 to 1.3 times it, but three or four times off against films of AlN and GaN, and other entries were rougher."}, "notes": ["r is in Voigt's notation, with x, y and z along a, b and c. Symmetry gives the entries that aren't listed, and all change sign in the inverted crystal.", "Each largest value is over all polarisations of the light and directions of the field. The field's sense, which isn't given, is the one that makes r positive, and its parts' signs follow that.", "A field E changes the refractive index n by −n³rE/2.", "A direction in square brackets is a lattice vector's.", "The remaining notes are on the crystal's structure and ground state.", "The gap in r²SCAN is typically 20 to 30% too narrow, by our tests."], "values": {"largest_r_pm_per_V": 3.55, "largest_n3r_pm_per_V": 83.5, "largest_n3r_over_the_permittivity_along_the_field_pm_per_V": 4.46, "of_the_largest_r": {"light_polarised": "along [111]", "field": "along [111]", "electrons_part_pm_per_V": 2.54, "ions_part_pm_per_V": 1.01, "clamped_permittivity_along_the_field": 18.7, "vibrations_that_give_most": [{"frequency_cm-1": 225, "part_pm_per_V": 0.65, "kinetic_energy": "65% on Zr and 34% on Se"}, {"frequency_cm-1": 166, "part_pm_per_V": 0.29, "kinetic_energy": "90% on Se"}]}, "r_pm_per_V": {"r41": -3.08}, "electrons_parts_pm_per_V": {"r41": -2.2}, "ions_parts_pm_per_V": {"r41": -0.87}, "refractive_index": 2.865}, "structure": {"cell": {"a": 5.845}, "sites": [["Zr", "4a", 0.0779, 0.0779, 0.0779], ["O", "4a", 0.6504, 0.6504, 0.6504], ["Se", "4a", 0.3413, 0.3413, 0.3413]], "relaxed_in": "r²SCAN", "starting_structure": "a calculated one from the Materials Project"}, "ground_state": {"method": "r²SCAN", "program": "dft", "energy_above_hull_meV_per_atom": 34, "magnetic_order": "none"}, "notes_on_the_results": {"notes": ["The electrons' response keeps r²SCAN's own gap, which is about 2.5 eV on its k-mesh, though a mesh can miss the band edges. The cell is clamped, as above its acoustic resonances, so the part that a piezoelectric strain adds is left out.", "The product n³r is largest for about the same light and field as r.", "The ratio of n³r to the clamped permittivity along the field is largest for about the same light and field as r.", "The remaining notes are on the crystal's structure and ground state.", "An estimate puts this formula's other structure higher. It rests on a stored DFT result in the DFT code's r²SCAN+rVV10, shifted by a fit to the scale of the DFT code's r²SCAN. Only the shift depends on a structure that a learned potential relaxed."]}, "run_times": {"this_property": ["r²SCAN DFPT Raman tensors and χ⁽²⁾ with their ground state (12 atoms, 4×4×4 k-mesh, further k-points of its own for the field's response): 25 s on 16 vCPUs (AMD EPYC).", "r²SCAN DFPT Γ-point phonons, permittivity and Born charges with their ground state (12 atoms, 5×5×5 k-mesh, further k-points of its own for the field's response): 74 s on 4 vCPUs (AMD EPYC 9R45).", "Together these used 12 vCPU-minutes."]}}